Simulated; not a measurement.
{"formula": "CeFe2Si2", "space_group": "I4/mmm", "property": "magnetocrystalline anisotropy and orbital moments", "method": {"name": "r²SCAN with spin–orbit coupling, by second variation with a local stand-in for r²SCAN's exchange–correlation kernel in the spins' response", "program": "dft", "known_error": "Our tests hardly cover such a crystal, and so don't give its error."}, "notes": ["These values belong to the calculated collinear order, which may well not be the real one, and another order would have others.", "None of the figures below is given as a value, since its Ce has a 4f moment, which semilocal functionals spread into a band, so that in our tests on CeRh₃B₂ and CePd₂Al₃, of three such metals, PBE's easy direction was wrong.", "The finest k-mesh has 4,096 points, with 57 empty bands and a smearing of 0.1 eV.", "The remaining notes are on the crystal's structure and ground state.", "r²SCAN leaves the 4f electron of trivalent Ce at the Fermi level, which can make an insulator a metal. A partly filled 4f shell has several states in r²SCAN, and a calculation can end in one that is up to 0.1 eV per atom above the lowest.", "r²SCAN can give a metal moments that are too large, or that the real one lacks, and can choose the wrong order."], "values": {"anisotropy_constant_MJ_per_m3": null}, "structure": {"cell": {"a": 3.941, "c": 10.59}, "sites": [["Ce", "2a", 0, 0, 0], ["Fe", "4d", 0, 0.5, 0.25], ["Si", "4e", 0, 0, 0.3832]], "relaxed_in": "r²SCAN", "starting_structure": "a calculated one from the Materials Project"}, "ground_state": {"method": "r²SCAN", "program": "dft", "energy_above_hull_meV_per_atom": 0, "magnetic_order": "ferromagnetic"}, "notes_on_the_results": {"notes": ["Spin–orbit coupling is added to the collinear state by second variation. In r²SCAN the spin moments within atomic spheres are Ce 0.69, Fe 2.70, Si −0.06 μB. The net spin moment gives μ₀M = 0.84 T. The magnetic atoms are taken to be those of Ce and Fe.", "The spins come out lying in the plane at right angles to c. Along c they cost 0.384 meV per magnetic atom more, so K = −2.25 MJ/m³, to within about 0.13 from the k-points and their smearing.", "Orbital moments within atomic spheres, in second variation, with the spins along c and then along a, and positive where parallel to the atom's spin: Ce −0.178 and −0.171; Fe 0.062 and 0.063; Si 0.003 and 0.002 μB."]}, "run_times": {"this_property": ["r²SCAN single point with force-theorem magnetic anisotropy (5 atoms, 512 k-points, spin-polarised): 54 s on 4 vCPUs (AMD EPYC).", "r²SCAN single point with force-theorem magnetic anisotropy (5 atoms, 512 k-points, 4,096-point k-mesh for the non-self-consistent bands, spin-polarised): 41 s on 16 vCPUs (AMD EPYC).", "pymatgen, Ewald sums of magnetic dipoles: 2 s on 4 vCPUs (AMD EPYC).", "Together these used 15 vCPU-minutes."]}}